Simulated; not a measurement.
{"formula": "Ca5PbBr12", "space_group": "C2/m", "property": "refractive index and optical absorption", "method": {"name": "r²SCAN with spin–orbit coupling, by independent particles, with the shift that would give HSE06's gap without the coupling, and without excitons, local fields or phonons", "program": "dft", "known_error": "In our tests it missed 15 measured gaps of compounds of Tl, Pb or Bi by 0.4 eV on average, mostly too low, and eight refractive indices were 4% too high."}, "notes": ["Each transition is smeared by 0.1 eV, which limits how well an onset is placed.", "Local fields would lower the index and the absorption most for light polarised perpendicular to its layers. In our tests on four layered semiconductors, that index less the one within the layers was 0.2 to 0.6 too high, so a large birefringence may be half the real one, and a small one many times too small or of the wrong sign.", "In our tests on five halides of Tl or Pb, HSE06's gap with the coupling was 0.4 to 1.0 eV narrower than the measured one.", "The remaining notes are on the crystal's structure and ground state.", "Without spin–orbit coupling, the gap in r²SCAN+rVV10 of a halide of Tl or Pb is typically about 10% too narrow.", "With spin–orbit coupling a gap in r²SCAN+rVV10 is usually too narrow, so it needn't be nearer the real one than the gap without."], "values": {"refractive_index_at_long_wavelengths": 1.86, "electronic_permittivity": 3.47, "refractive_index_at_589_nm": 1.92, "refractive_index_at_589_nm_by_polarisation": {"perpendicular to the ab plane": 1.88, "along b": 1.93, "along a": 1.93}, "birefringence_at_long_wavelengths": 0.05, "birefringence_at_589_nm": 0.056, "abbe_number": 23, "onset_of_direct_absorption_at_1_per_μm_eV": 4.09, "onset_above_band_gap_eV": 0.0, "onset_of_direct_absorption_at_10_per_μm_eV": 4.15, "direct_absorption_at_589_nm_per_μm": 0, "efficiency_of_an_ideal_solar_cell_0.5_μm_thick_by_direct_absorption_percent": 0.0}, "structure": {"cell": {"a": 7.379, "b": 12.781, "c": 12.716, "beta": 101.16}, "sites": [["Ca", "2a", 0, 0, 0], ["Ca", "4g", 0, 0.3336, 0], ["Ca", "4h", 0, 0.1667, 0.5], ["Pb", "2d", 0, 0.5, 0.5], ["Br", "4i", 0.1952, 0, 0.6283], ["Br", "4i", 0.3749, 0, 0.1244], ["Br", "8j", 0.1257, 0.1666, 0.877], ["Br", "8j", 0.2166, 0.3262, 0.6283]], "relaxed_in": "r²SCAN+rVV10", "starting_structure": "a calculated one from the Alexandria database"}, "ground_state": {"method": "r²SCAN+rVV10", "program": "dft", "energy_above_hull_meV_per_atom": 7, "magnetic_order": "none"}, "notes_on_the_results": {"notes": ["Every transition is moved up by 0.46 eV, which without the coupling would make the least direct gap 4.75 eV, as in HSE06. The coupling narrows r²SCAN's least direct gap by 0.66 eV, to 3.62 eV, which the shift makes 4.09 eV. It narrows r²SCAN's band gap by 0.66 eV, and the same change turns the 4.75 eV in HSE06 into 4.09 eV. The calculated cell is nearly 3 copies of a smaller one, whose bands it folds together, so the least direct gap here may be an indirect gap of that smaller cell.", "All polarisations reach 1 per μm together, at 4.09 eV.", "Up to 11 eV, the mean ε₂, smoothed by 0.1 eV, has peaks of 1.7 at 4.3 eV, 1.7 at 5.1 eV, 5.5 at 6.8 eV and 4.7 at 8.5 eV.", "Without the coupling, by the same functional and shift, absorption would reach 1 per μm at 4.76 eV, which is 0.01 eV above its band gap of 4.75 eV; the spread between polarisations would be 0.49 eV; the index at 589 nm would be 1.90; the Abbe number would be 26.5; a film's efficiency would be 0.0%."]}, "run_times": {"this_property": ["r²SCAN single point (18 atoms, 18 k-points): 7 s on 4 vCPUs (Intel Xeon).", "r²SCAN single point (18 atoms, 63 k-points): 13 s on 16 vCPUs (Intel Xeon).", "r²SCAN single point with band energies, 3 runs (18 atoms, 18 k-points): from 9 s (bands at 15 k-points) to 25 s (bands at 53 k-points) on 16 vCPUs (Intel Xeon), summing to 47 s.", "HSE06 single point with band energies (18 atoms, 12 k-points, bands at 4 k-points): 35 s on 16 vCPUs (Intel Xeon).", "r²SCAN+SOC single point with band energies (18 atoms, 18 k-points, with a search for the band edges over many further k-points): 9 s on 16 vCPUs (AMD EPYC).", "r²SCAN+SOC single point with independent-particle optics (18 atoms, 45 k-points, 360-point k-mesh for the optics, 402 bands): 20 min on 16 vCPUs (Intel Xeon).", "r²SCAN single point with independent-particle optics (18 atoms, 45 k-points, 360-point k-mesh for the optics, 201 bands): 1.7 min on 16 vCPUs (Intel Xeon).", "r²SCAN single point with independent-particle optics (18 atoms, 45 k-points, 201 bands, k·p interpolation between the k-points): 2.9 min on 4 vCPUs (Intel Xeon).", "Together these used 6.4 vCPU-hours."]}}